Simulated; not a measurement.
{"formula": "LaMg", "space_group": "Pm-3m", "property": "surface energy and work function", "of": {"face": "(1 1 1)", "termination": "half a plane of Mg, with La at 1.15 Å beneath it as cut"}, "method": {"name": "r²SCAN on a slab", "program": "dft", "known_error": "In our r²SCAN tests, work functions were 0.2 eV too low on average and up to 0.7 (37 faces of 16 crystals), and five elements' mean surface energies within 21% of measurement; compounds' are untested."}, "notes": ["The surface stress is rough: in our test on one face of a metal, it went from 0.8 to 1.9 N/m with the mesh and the thickness.", "The cut leaves half of one plane on each side, and a face that ends in a whole plane can have very different values.", "The cut breaks 21.9 La–Mg (3.45 Å) and 10.9 La–La (3.98 Å) bonds per nm², for the two new faces together.", "The slab is bare and stoichiometric. A learned potential (PET-OMat) chose its cut and starting positions, from which r²SCAN relaxed it. A reconstruction may have been missed, and no other thickness was tried."], "structure": {"cell": {"a": 3.98}, "sites": [["La", "1a", 0, 0, 0], ["Mg", "1b", 0.5, 0.5, 0.5]], "relaxed_in": "r²SCAN", "starting_structure": "a measured one from the Crystallography Open Database", "slab": {"atoms": 28, "thickness_A": 16.1, "surface_cell": {"a": 5.63, "b": 9.75, "gamma": 90.0}}}, "values": {"surface_energy_J_per_m2": 0.96, "work_function_eV": 2.81, "tensile_surface_stress_averaged_over_directions_N_per_m": 0.7, "outer_atoms_move_out_from_slab_middle_A": {"Mg": -0.39}}, "ground_state": {"method": "r²SCAN", "program": "dft", "energy_above_hull_meV_per_atom": 0, "magnetic_order": "none"}, "notes_on_the_results": {"notes": ["Another cut of this face gives 1.0 J/m², as the mean of its two sides."]}, "run_times": {"this_property": ["The learned potential PET-OMat, first guess at the structure, which DFT may not use (2 atoms): 8 s on 4 vCPUs (Intel Xeon).", "The learned potential PET-OMat, screening and relaxations of candidate slabs, 3 runs (at most 112 atoms): from 19 s (1 face) to 36 s (8 faces) on 16 vCPUs (Intel Xeon), summing to 76 s.", "r²SCAN relaxation in a fixed cell, 4 runs (cell with vacuum): from 12 s (8 atoms, 100 k-points, 4 steps) to 65 s (28 atoms, 28 k-points, 5 steps) on 16 vCPUs (AMD EPYC), summing to 1.9 min.", "r²SCAN single point, 2 runs (cell with vacuum): 20 s (12 atoms, 140 k-points) and 68 s (28 atoms, 60 k-points) on 16 vCPUs (AMD EPYC).", "r²SCAN single point, 6 runs: from 10 s (2 atoms, 3,332 k-points) to 63 s (14 atoms, 100 k-points, cell with vacuum) on 4 vCPUs (AMD EPYC), summing to 3.0 min.", "Together these used 87 vCPU-minutes.", "These runs were for 4 cuts of its faces together."]}}